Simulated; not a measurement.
{"formula": "MgB2C2", "space_group": "Cmce", "property": "doping limits", "method": {"name": "r²SCAN supercells of the charged native defects, at one k-point, corrected for their size, and set against HSE06's band edges", "program": "VASP 6.6.1, with our DFT code for the band edges and the permittivity, and pydefect 0.10.1 for the correction", "known_error": "Where two crystals' limits differed by 0.75 eV or more, the one with the lower value had reached the higher measured carrier density in 26 of 26 p-type pairs, mostly against three oxides, and 36 of 47 n-type ones, and in wide gaps the limits can be too hopeful by 0.7 eV or more."}, "notes": ["The limits are from vacancies of Mg, B and C; interstitial Mg, B and C; the antisites C on Mg, C on B, Mg on C, B on Mg, Mg on B and B on C. Net charges are in brackets, with any spin. With its electrons paired, each is taken at its usual charges, or, if it has none, at growing charges of both signs, up to one that is too great for it, and beyond 4 only as far as its ions' full charges lead. Unpaired electrons are tried where one of those states has a level for them. A listed state needn't be the defect's stable one anywhere in the gap, and at a high charge may include carriers that the host traps beside it. The supercell has 120 atoms, and its images lie 10.3 Å apart. There, at one mean-value k-point, away from Γ, VASP relaxed 127 defect structures with PBEsol, and then, with r²SCAN, each defect's best at each charge that it held. A relaxation stops, often at its first step in the second functional, once it is predicted to gain under 4 meV more in the first or 8 meV in the second, and that gain is counted. One that runs out of steps may have up to 50 meV left. The size correction (after Kumagai and Oba) uses a static permittivity of 9.4 to 14.5 by axis.", "A limit is the Fermi level at which the first of these native defects costs nothing, and says nothing of whether a dopant dissolves or is shallow.", "The remaining notes are on the crystal's structure and ground state.", "The gap in r²SCAN is typically 20 to 30% too narrow, by our tests."], "structure": {"cell": {"a": 10.881, "b": 9.429, "c": 7.413}, "sites": [["Mg", "8d", 0.1523, 0, 0], ["Mg", "8f", 0, 0.221, 0.4893], ["B", "8e", 0.25, 0.0941, 0.25], ["B", "8f", 0, 0.0883, 0.2242], ["B", "16g", 0.1278, 0.1592, 0.7448], ["C", "8e", 0.25, 0.4267, 0.25], ["C", "8f", 0, 0.0795, 0.7696], ["C", "16g", 0.1245, 0.1746, 0.2238]], "relaxed_in": "r²SCAN", "starting_structure": "a calculated one from the Materials Project"}, "values": {"host_band_gap_eV": 1.89, "p_type_limit_above_valence_band_eV": 0.47, "n_type_limit_below_conduction_band_eV": -0.31, "growth_for_these_limits": "the best for each doping"}, "ground_state": {"method": "r²SCAN", "program": "our DFT code", "energy_above_hull_meV_per_atom": 0, "magnetic_order": "none"}, "notes_on_the_results": {"notes": ["Aligned by the mean electrostatic potential, HSE06's valence-band top lies 0.53 eV below r²SCAN's, and its conduction-band bottom 0.06 eV above r²SCAN's, whose gap is 1.31 eV with the supercell's settings. The chemical potentials are bounded by the crystal's competing phases, calculated in our DFT code with r²SCAN at 0 K. Any lower form of its own formula is ignored.", "p-type limit: 0.47 eV, counted from the valence-band top into the gap. With the Fermi level there, interstitial Mg (2+) costs nothing. This is in the growth that favours p-type doping most, with chemical potentials, counted from the elements at 0 K, of −0.78 eV for Mg, −0.18 eV for B and 0.00 eV for C, in equilibrium with elemental C and solid MgB₁₂C₂ from the Materials Project.", "In that growth, with the Fermi level at the valence-band top, the formation energies, in the order in which the donors would pin it, are −0.94 eV for interstitial Mg (2+), −0.25 eV for C on B (+), 2.26 eV for Mg on C (4+), 0.62 eV for interstitial Mg (+, spin 1/2), 1.90 eV for interstitial B (3+), 2.56 eV for Mg on C (3+, spin 1/2), 1.84 eV for the C vacancy (2+), 2.26 eV for interstitial B (2+, spin 1/2), 1.47 eV for B on Mg (+), 3.01 eV for Mg on C (2+), 3.32 eV for C on Mg (2+), 3.58 eV for interstitial C (2+), 2.76 eV for the C vacancy (+, spin 1/2), 3.80 eV for interstitial C (+, spin 1/2) and 3.91 eV for C on Mg (+, spin 1/2). Interstitial Mg (2+) has 6 C at 2.23 to 2.45 Å and 6 B at 2.38 to 2.43 Å.", "n-type limit: −0.31 eV, counted from the conduction-band bottom into the gap, and so inside the band. Only with the Fermi level there would the Mg vacancy (2−) cost nothing. This is in the growth that favours n-type doping most, with chemical potentials, counted from the elements at 0 K, of 0.00 eV for Mg, −0.27 eV for B and −0.29 eV for C, in equilibrium with elemental Mg and solid MgB₂ from the Materials Project.", "In that growth, with the Fermi level at the conduction-band bottom, the formation energies, in the order in which the acceptors would pin it, are 0.62 eV for the Mg vacancy (2−), 0.93 eV for B on C (−), 2.02 eV for interstitial C (2−), 3.47 eV for the B vacancy (3−), 4.87 eV for C on Mg (4−), 4.69 eV for C on Mg (3−, spin 1/2), 3.48 eV for the B vacancy (2−, spin 1/2), 4.74 eV for C on Mg (2−), 2.71 eV for interstitial C (−, spin 1/2), 4.50 eV for Mg on B (−) and 5.37 eV for C on Mg (−, spin 1/2). Where a defect costs more at a greater charge, by these energies it never takes that charge with the Fermi level in the gap. Around the Mg vacancy (2−), its 6 nearest B (at first 2.33 to 2.55 Å away) move by under 0.05 Å on average, and its 6 nearest C (at first 2.41 to 2.49 Å away) move about 0.1 Å outwards.", "The C vacancy (4+), the C vacancy (3+), interstitial C (4+), interstitial C (3+), C on Mg (4+), C on Mg (3+), Mg on C (6+) and Mg on C (5+) are left out, since each doesn't hold that charge here, and takes electrons from the valence band or from distant atoms. The C vacancy (4−), the C vacancy (2−), the C vacancy (3−), the C vacancy (−), interstitial C (4−), interstitial C (3−), C on Mg (6−), C on Mg (5−), Mg on C (2−), Mg on C (4−), Mg on C (−) and Mg on C (3−) are left out, since each doesn't hold that charge here, and gives electrons to the conduction band or to distant atoms. Whether a defect holds a charge was tested only in PBEsol or r²SCAN, so a state that is left out might be held with the Fermi level between r²SCAN's band edge and HSE06's. Both limits lie beyond r²SCAN's own band edges, so such a state could pin the Fermi level sooner. A hole or an electron in a wide orbital that is made of a band's own states is taken to move with that band's edge from r²SCAN to HSE06. The formation energies above include that change, which is 0.06 eV for interstitial Mg (+, spin 1/2)."]}, "run_times": {"this_property": ["Our DFT code, r²SCAN single point (40 atoms, 32 k-points): 12 s on 4 vCPUs (AMD EPYC).", "Our DFT code, HSE06 single point with band energies (40 atoms, 48 k-points, bands at 3 k-points): 4.1 min on 16 vCPUs (AMD EPYC).", "Our DFT code, r²SCAN single point with band energies (40 atoms, 48 k-points, bands at 4 k-points): 7 s on 16 vCPUs (AMD EPYC).", "Our DFT code, r²SCAN DFPT Γ-point phonons, permittivity and Born charges with their ground state (40 atoms, 72 k-points, further k-points of its own for the field's response): 3.1 min on 16 vCPUs (AMD EPYC).", "pydefect, finite-size charge corrections, 154 runs: 2 to 4 s each on 4 vCPUs, summing to 6.4 min.", "Its runs, timed or not, include those on the perfect crystal, and any on an element, but not those behind its hull of competing phases."]}}